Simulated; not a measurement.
{"material": "amorphous Nb₀.₇Tm₀.₃O₂.₂ on Si", "family": "amorphous insulators on silicon, germanium and other cubic channels", "design": {"channel": "Si", "host": "Nb", "guest": "Tm", "share": 0.3, "nitrogen": 0}, "what": "one periodic stack of amorphous Nb₀.₇Tm₀.₃O₂.₂ and Si(001), with two interfaces", "formula": "Nb24Tm10O91Si88", "method": "A stack is periodic, with two abrupt interfaces on Si(001), and has no native oxide, interlayer, hydrogen or fixed charge. The insulator has just enough extra anions to take the electrons of the faces' cut bonds. The insulator was melted and quenched between the faces by the learned potential PET-MAD, with every mass set to 25 u, under restraints that keep the channel whole, its back bonds free of anions, the anions apart and the film unpolarised. Then r²SCAN relaxed it for up to about eight steps at one k-point, with the channel's inner planes held, and lined up the two sides by the potentials at their atoms. The insulator's edges are medians over 6 cells of the glass alone, which PET-MAD quenched and r²SCAN relaxed. They are from PBE0 with 1/ε∞ of exact exchange, in one snapshot of PET-MAD's zero-point and 300 K vibrations. The channel's edges are HSE06's at r²SCAN's lattice, with the valence edge raised as spin–orbit coupling raises r²SCAN's. The code is our DFT code, but for the channel's lattice and spin–orbit shift and the glass's ε∞, which are VASP's.", "check_against_measurements": {"summary": "This method failed its check, against internal photoemission from one group on 12 channels and photoemission from seven groups on silicon. Between channels, a change in the insulator's conduction edge over the channel's valence edge was 0.68 eV off (root mean square), where 0.5 was allowed and predicting no change gives 0.70. A change of insulator was 0.69 eV off for electrons, against 0.64, and 0.87 for holes, against 0.92. Without silica, both were about twice as far off as predicting no change. Against internal photoemission, the conduction edges of insulators other than silica lay 0.5 eV too low on silicon, on average, and 0.5 eV too high on germanium. Barriers for holes were 0.7 eV too high on average, and Al₂O₃'s and HfO₂'s on silicon 0.9 to 2.3 eV too high. Nine of the alloy channels weren't compared, SiGe among them. The channel's gap, which the barrier for electrons subtracts, is unchecked, as are the density, the permittivity and the bonds.", "properties": {}}, "known_limit": "Where our DFT code holds a lanthanide's 4f shell in the core, it uses pslibrary's PAW files with an added f projector. That projector was set by agreement with VASP, so a repeat in VASP isn't wholly independent.", "caveats": ["The potential feels no long-range field, and it sets where the ions near the interface end up, and so the interface's dipole. Melting eight pairs again in r²SCAN moved their mean barriers by up to 0.7 eV, and the standard errors leave that out.", "A stack has a gap if r²SCAN gives it over 0.3 eV at its one k-point. The others are averaged in, and the mean is unsound if they are the majority.", "The learned potential treated Tm as Lu. DFT has Tm with its 4f shell in the core, so the edges leave out any 4f levels.", "By our own rule, a cell is partly crystallised if its cations' strongest Bragg peak is over half a perfect crystal's. Glassy ones have 0.15 to 0.4 of it, and some lie between.", "The hybrid's gaps of these glasses can miss those of real films by about 2 eV either way. Silica's is 9.9 eV against a measured 8.9 (Afanas'ev and Stesmans, 2000)."], "this_stack": {"electron_barrier_ev": null, "hole_barrier_ev": null, "r2scan_gap_at_one_k_point_ev": 0.272}, "mean_of_all_stacks": {"electron_barrier_ev": null, "hole_barrier_ev": null, "percent_with_a_gap": 40.0}, "partly_crystallised": false, "strongest_bragg_peak_of_the_cations": 0.289, "mean_atom_of_the_channel_faces": {"bonds_to_insulator_anions": 2.0, "bonds_to_insulator_cations": 0.0, "bonds_along_the_face": 0.0, "share_with_under_four_bonds": 0.0}, "largest_force_left_ev_angstrom": 0.411, "quench_ps": 13.8, "structure_from_learned_potential": {"lattice_angstrom": [[10.88, 0.0, 0.0], [0.0, 10.88, 0.0], [0.0, 0.0, 32.65]], "sites_fractional": [["Si", 0.026, 0.0235, 0.4135], ["Si", 0.2245, 0.2318, 0.415], ["Si", 0.0023, 0.5143, 0.4115], ["Si", 0.2113, 0.716, 0.426], ["Si", 0.5125, 0.0522, 0.4222], ["Si", 0.7471, 0.2332, 0.4219], ["Si", 0.5235, 0.4988, 0.4207], ["Si", 0.7171, 0.714, 0.4171], ["Si", 0.1208, 0.3751, 0.3736], ["Si", 0.3713, 0.1303, 0.3738], ["Si", 0.1296, 0.8673, 0.3777], ["Si", 0.3688, 0.6159, 0.3832], ["Si", 0.6352, 0.371, 0.3766], ["Si", 0.8782, 0.1278, 0.3752], ["Si", 0.6094, 0.8762, 0.3833], ["Si", 0.8662, 0.6287, 0.3719], ["Si", 0.9982, 0.2504, 0.3323], ["Si", 0.2511, 0.9951, 0.3342], ["Si", 0.9995, 0.7535, 0.3334], ["Si", 0.2523, 0.4999, 0.3348], ["Si", 0.5027, 0.2532, 0.3337], ["Si", 0.7453, 0.9954, 0.3369], ["Si", 0.4918, 0.7481, 0.3381], ["Si", 0.7486, 0.497, 0.3322], ["Si", 0.125, 0.125, 0.2916], ["Si", 0.375, 0.375, 0.2916], ["Si", 0.125, 0.625, 0.2916], ["Si", 0.375, 0.875, 0.2916], ["Si", 0.625, 0.125, 0.2916], ["Si", 0.875, 0.375, 0.2916], ["Si", 0.625, 0.625, 0.2916], ["Si", 0.875, 0.875, 0.2916], ["Si", 0.0, 0.0, 0.2499], ["Si", 0.25, 0.25, 0.2499], ["Si", 0.0, 0.5, 0.2499], ["Si", 0.25, 0.75, 0.2499], ["Si", 0.5, 0.0, 0.2499], ["Si", 0.75, 0.25, 0.2499], ["Si", 0.5, 0.5, 0.2499], ["Si", 0.75, 0.75, 0.2499], ["Si", 0.125, 0.375, 0.2083], ["Si", 0.375, 0.125, 0.2083], ["Si", 0.125, 0.875, 0.2083], ["Si", 0.375, 0.625, 0.2083], ["Si", 0.625, 0.375, 0.2083], ["Si", 0.875, 0.125, 0.2083], ["Si", 0.625, 0.875, 0.2083], ["Si", 0.875, 0.625, 0.2083], ["Si", 0.0, 0.25, 0.1666], ["Si", 0.25, 0.0, 0.1666], ["Si", 0.0, 0.75, 0.1666], ["Si", 0.25, 0.5, 0.1666], ["Si", 0.5, 0.25, 0.1666], ["Si", 0.75, 0.0, 0.1666], ["Si", 0.5, 0.75, 0.1666], ["Si", 0.75, 0.5, 0.1666], ["Si", 0.125, 0.125, 0.125], ["Si", 0.375, 0.375, 0.125], ["Si", 0.125, 0.625, 0.125], ["Si", 0.375, 0.875, 0.125], ["Si", 0.625, 0.125, 0.125], ["Si", 0.875, 0.375, 0.125], ["Si", 0.625, 0.625, 0.125], ["Si", 0.875, 0.875, 0.125], ["Si", 0.001, 0.0025, 0.0834], ["Si", 0.2509, 0.2468, 0.0837], ["Si", 0.0009, 0.5013, 0.0828], ["Si", 0.2457, 0.7512, 0.0822], ["Si", 0.5038, 0.9991, 0.0842], ["Si", 0.7434, 0.2542, 0.0816], ["Si", 0.5026, 0.4994, 0.081], ["Si", 0.7525, 0.7441, 0.083], ["Si", 0.1244, 0.3702, 0.0429], ["Si", 0.3823, 0.1252, 0.0427], ["Si", 0.1252, 0.8832, 0.0395], ["Si", 0.3677, 0.6201, 0.0413], ["Si", 0.6306, 0.3827, 0.0341], ["Si", 0.8678, 0.1215, 0.0434], ["Si", 0.6256, 0.8705, 0.0437], ["Si", 0.8813, 0.627, 0.0391], ["Si", 0.9765, 0.2632, 0.0043], ["Si", 0.2791, 0.986, 0.9997], ["Si", 0.9816, 0.7791, 0.998], ["Si", 0.2631, 0.4719, 0.9996], ["Si", 0.4771, 0.2673, 0.9976], ["Si", 0.7641, 0.977, 0.0013], ["Si", 0.4755, 0.7695, 0.0045], ["Si", 0.7863, 0.489, 0.9915], ["O", 0.7741, 0.6719, 0.8258], ["O", 0.6437, 0.123, 0.4219], ["O", 0.2555, 0.062, 0.9559], ["O", 0.768, 0.5427, 0.9466], ["O", 0.8756, 0.9218, 0.6498], ["Nb", 0.8921, 0.4201, 0.5046], ["O", 0.7661, 0.2239, 0.909], ["Nb", 0.3276, 0.1777, 0.9188], ["O", 0.7502, 0.9751, 0.5126], ["O", 0.9682, 0.4282, 0.8949], ["Nb", 0.7883, 0.9361, 0.7004], ["O", 0.3996, 0.9518, 0.8022], ["O", 0.0174, 0.2028, 0.9604], ["O", 0.2076, 0.665, 0.777], ["Nb", 0.0708, 0.3876, 0.751], ["Nb", 0.7194, 0.228, 0.6522], ["Tm", 0.8006, 0.5416, 0.69], ["O", 0.1354, 0.0043, 0.6239], ["O", 0.577, 0.2688, 0.5266], ["Nb", 0.7952, 0.7832, 0.7829], ["O", 0.752, 0.427, 0.8355], ["O", 0.9717, 0.8014, 0.5258], ["O", 0.0567, 0.0433, 0.6969], ["O", 0.7582, 0.1016, 0.6969], ["O", 0.3094, 0.5936, 0.6628], ["O", 0.2905, 0.2848, 0.4552], ["Nb", 0.5239, 0.3315, 0.7557], ["O", 0.2321, 0.7583, 0.4723], ["Nb", 0.434, 0.1857, 0.6802], ["O", 0.4122, 0.7771, 0.7311], ["Tm", 0.1291, 0.6793, 0.5225], ["O", 0.5341, 0.7088, 0.9633], ["O", 0.752, 0.474, 0.5323], ["O", 0.1223, 0.6986, 0.5904], ["Nb", 0.3036, 0.4263, 0.5721], ["O", 0.4576, 0.4531, 0.5922], ["O", 0.6713, 0.4465, 0.7609], ["O", 0.7788, 0.26, 0.4696], ["O", 0.623, 0.7121, 0.7723], ["O", 0.6202, 0.6092, 0.4336], ["O", 0.1353, 0.4641, 0.7015], ["O", 0.9028, 0.9277, 0.7454], ["O", 0.2088, 0.9283, 0.7429], ["O", 0.9214, 0.4442, 0.4456], ["O", 0.9606, 0.5992, 0.6554], ["O", 0.2323, 0.3001, 0.9013], ["O", 0.6721, 0.2256, 0.7759], ["Tm", 0.0547, 0.0472, 0.7653], ["Nb", 0.4984, 0.7431, 0.9072], ["O", 0.6049, 0.6021, 0.6868], ["O", 0.8917, 0.4171, 0.7345], ["O", 0.8974, 0.1946, 0.6437], ["Tm", 0.1556, 0.6443, 0.915], ["O", 0.8709, 0.8777, 0.9889], ["Nb", 0.3253, 0.542, 0.8115], ["O", 0.8841, 0.1685, 0.7916], ["O", 0.7823, 0.7379, 0.7195], ["O", 0.9616, 0.9696, 0.4552], ["O", 0.0087, 0.1964, 0.8716], ["O", 0.0991, 0.6127, 0.4324], ["O", 0.4195, 0.4907, 0.8526], ["O", 0.395, 0.1153, 0.8726], ["Nb", 0.4392, 0.2673, 0.4903], ["Nb", 0.3752, 0.1243, 0.8025], ["O", 0.6489, 0.0802, 0.8426], ["O", 0.1843, 0.4549, 0.6172], ["Tm", 0.7696, 0.1606, 0.5315], ["O", 0.4615, 0.277, 0.8093], ["O", 0.3357, 0.2792, 0.6429], ["O", 0.484, 0.2049, 0.9491], ["O", 0.3642, 0.3632, 0.9878], ["Nb", 0.2822, 0.433, 0.6722], ["O", 0.1516, 0.7841, 0.6717], ["Tm", 0.5989, 0.5685, 0.8174], ["O", 0.0882, 0.2308, 0.7411], ["O", 0.6118, 0.6393, 0.8807], ["O", 0.9577, 0.6999, 0.7791], ["O", 0.3298, 0.7253, 0.9043], ["O", 0.6976, 0.0334, 0.9626], ["O", 0.4612, 0.1046, 0.4678], ["O", 0.1727, 0.5624, 0.8491], ["O", 0.4952, 0.4125, 0.4615], ["Nb", 0.8027, 0.3488, 0.787], ["O", 0.2027, 0.5172, 0.9583], ["O", 0.6264, 0.8768, 0.6827], ["O", 0.8806, 0.3691, 0.9858], ["O", 0.9093, 0.0528, 0.5713], ["O", 0.0442, 0.7344, 0.9569], ["Tm", 0.8209, 0.5723, 0.8841], ["O", 0.9273, 0.2797, 0.5322], ["Nb", 0.1198, 0.6373, 0.6406], ["Tm", 0.6182, 0.0866, 0.9078], ["O", 0.7902, 0.754, 0.459], ["O", 0.5422, 0.9027, 0.9018], ["O", 0.5562, 0.1369, 0.6452], ["O", 0.1262, 0.1251, 0.4291], ["O", 0.8335, 0.9167, 0.8205], ["O", 0.7082, 0.2212, 0.5938], ["O", 0.2117, 0.1454, 0.8061], ["O", 0.4521, 0.4917, 0.772], ["Nb", 0.5825, 0.741, 0.7154], ["O", 0.1482, 0.8572, 0.8189], ["O", 0.3802, 0.3582, 0.7136], ["O", 0.4283, 0.1551, 0.7456], ["O", 0.3293, 0.29, 0.536], ["O", 0.9765, 0.3936, 0.8038], ["O", 0.3422, 0.0358, 0.6786], ["Nb", 0.3122, 0.8171, 0.776], ["O", 0.2078, 0.4087, 0.7887], ["O", 0.3767, 0.8756, 0.9891], ["O", 0.0138, 0.5259, 0.5202], ["O", 0.7277, 0.4003, 0.6467], ["O", 0.6779, 0.9402, 0.7606], ["O", 0.4044, 0.704, 0.8148], ["Nb", 0.867, 0.8749, 0.4911], ["Tm", 0.1137, 0.3553, 0.8496], ["Nb", 0.0748, 0.7062, 0.8203], ["O", 0.989, 0.6863, 0.8707], ["Nb", 0.7443, 0.0571, 0.7985], ["O", 0.2778, 0.552, 0.5391], ["Tm", 0.6378, 0.3963, 0.576], ["Nb", 0.1864, 0.9543, 0.6793], ["O", 0.5884, 0.2786, 0.701], ["Nb", 0.9265, 0.2661, 0.9133], ["Nb", 0.9651, 0.049, 0.6221]]}, "structure_after_r2scan": {"lattice_angstrom": [[10.88, 0.0, 0.0], [0.0, 10.88, 0.0], [0.0, 0.0, 32.65]], "sites_fractional": [["Si", 0.0286, 0.0251, 0.413], ["Si", 0.2276, 0.2334, 0.414], ["Si", 0.0012, 0.52, 0.4086], ["Si", 0.2145, 0.7154, 0.4237], ["Si", 0.5207, 0.0568, 0.4216], ["Si", 0.7563, 0.2334, 0.4198], ["Si", 0.5265, 0.503, 0.4178], ["Si", 0.7201, 0.7171, 0.4141], ["Si", 0.1218, 0.3769, 0.3737], ["Si", 0.3763, 0.1323, 0.3739], ["Si", 0.1321, 0.8689, 0.3778], ["Si", 0.3697, 0.6164, 0.3819], ["Si", 0.6393, 0.3713, 0.3764], ["Si", 0.8823, 0.1268, 0.3737], ["Si", 0.6117, 0.879, 0.3824], ["Si", 0.8673, 0.633, 0.3691], ["Si", 0.0007, 0.252, 0.3317], ["Si", 0.2533, 0.9972, 0.3342], ["Si", 0.0027, 0.7569, 0.3325], ["Si", 0.2524, 0.5001, 0.334], ["Si", 0.5049, 0.2549, 0.3333], ["Si", 0.7463, 0.997, 0.336], ["Si", 0.4932, 0.7491, 0.3373], ["Si", 0.7499, 0.4976, 0.3313], ["Si", 0.125, 0.125, 0.2916], ["Si", 0.375, 0.375, 0.2916], ["Si", 0.125, 0.625, 0.2916], ["Si", 0.375, 0.875, 0.2916], ["Si", 0.625, 0.125, 0.2916], ["Si", 0.875, 0.375, 0.2916], ["Si", 0.625, 0.625, 0.2916], ["Si", 0.875, 0.875, 0.2916], ["Si", 0.0, 0.0, 0.2499], ["Si", 0.25, 0.25, 0.2499], ["Si", 0.0, 0.5, 0.2499], ["Si", 0.25, 0.75, 0.2499], ["Si", 0.5, 0.0, 0.2499], ["Si", 0.75, 0.25, 0.2499], ["Si", 0.5, 0.5, 0.2499], ["Si", 0.75, 0.75, 0.2499], ["Si", 0.125, 0.375, 0.2083], ["Si", 0.375, 0.125, 0.2083], ["Si", 0.125, 0.875, 0.2083], ["Si", 0.375, 0.625, 0.2083], ["Si", 0.625, 0.375, 0.2083], ["Si", 0.875, 0.125, 0.2083], ["Si", 0.625, 0.875, 0.2083], ["Si", 0.875, 0.625, 0.2083], ["Si", 0.0, 0.25, 0.1666], ["Si", 0.25, 0.0, 0.1666], ["Si", 0.0, 0.75, 0.1666], ["Si", 0.25, 0.5, 0.1666], ["Si", 0.5, 0.25, 0.1666], ["Si", 0.75, 0.0, 0.1666], ["Si", 0.5, 0.75, 0.1666], ["Si", 0.75, 0.5, 0.1666], ["Si", 0.125, 0.125, 0.125], ["Si", 0.375, 0.375, 0.125], ["Si", 0.125, 0.625, 0.125], ["Si", 0.375, 0.875, 0.125], ["Si", 0.625, 0.125, 0.125], ["Si", 0.875, 0.375, 0.125], ["Si", 0.625, 0.625, 0.125], ["Si", 0.875, 0.875, 0.125], ["Si", 0.0011, 0.002, 0.0831], ["Si", 0.2506, 0.2474, 0.0839], ["Si", 0.0016, 0.5002, 0.0822], ["Si", 0.2468, 0.7491, 0.0817], ["Si", 0.5075, 0.9955, 0.0849], ["Si", 0.7451, 0.2525, 0.0815], ["Si", 0.5024, 0.5002, 0.0815], ["Si", 0.7538, 0.7425, 0.0825], ["Si", 0.1225, 0.3664, 0.0414], ["Si", 0.3862, 0.1246, 0.0453], ["Si", 0.126, 0.8825, 0.0391], ["Si", 0.3693, 0.6169, 0.0398], ["Si", 0.6322, 0.3872, 0.0351], ["Si", 0.8669, 0.1184, 0.042], ["Si", 0.6267, 0.8683, 0.0426], ["Si", 0.8834, 0.6258, 0.0378], ["Si", 0.9727, 0.2606, 0.0025], ["Si", 0.2826, 0.9893, 0.0023], ["Si", 0.9856, 0.7767, 0.9969], ["Si", 0.2631, 0.4657, 0.9987], ["Si", 0.4857, 0.2642, 0.0015], ["Si", 0.7665, 0.9713, 0.9998], ["Si", 0.474, 0.7711, 0.0037], ["Si", 0.7865, 0.4879, 0.991], ["O", 0.7683, 0.6668, 0.8243], ["O", 0.656, 0.1209, 0.4257], ["O", 0.2559, 0.0769, 0.9597], ["O", 0.7665, 0.5404, 0.9455], ["O", 0.8669, 0.9302, 0.6414], ["Nb", 0.8791, 0.4316, 0.4998], ["O", 0.772, 0.2085, 0.9008], ["Nb", 0.3297, 0.2089, 0.932], ["O", 0.7455, 0.9627, 0.5109], ["O", 0.9687, 0.4215, 0.8917], ["Nb", 0.8111, 0.9469, 0.6981], ["O", 0.3854, 0.9674, 0.8006], ["O", 0.0153, 0.2008, 0.9583], ["O", 0.2096, 0.6936, 0.7767], ["Nb", 0.0683, 0.3561, 0.7483], ["Nb", 0.718, 0.2349, 0.6477], ["Tm", 0.8033, 0.532, 0.6874], ["O", 0.1219, 0.0232, 0.624], ["O", 0.5914, 0.2789, 0.5207], ["Nb", 0.788, 0.7802, 0.7816], ["O", 0.7502, 0.4221, 0.8339], ["O", 0.9765, 0.7928, 0.5224], ["O", 0.0146, 0.017, 0.6987], ["O", 0.7683, 0.1067, 0.6952], ["O", 0.2766, 0.5902, 0.6754], ["O", 0.2932, 0.2862, 0.4548], ["Nb", 0.5289, 0.3325, 0.7466], ["O", 0.2398, 0.7535, 0.4703], ["Nb", 0.4337, 0.1811, 0.6774], ["O", 0.4284, 0.7993, 0.7249], ["Tm", 0.1337, 0.6678, 0.5188], ["O", 0.5308, 0.711, 0.9616], ["O", 0.7505, 0.5215, 0.5196], ["O", 0.1223, 0.6976, 0.5868], ["Nb", 0.3361, 0.4289, 0.5732], ["O", 0.4944, 0.469, 0.5837], ["O", 0.6747, 0.449, 0.7593], ["O", 0.8013, 0.2596, 0.4672], ["O", 0.6252, 0.7112, 0.7673], ["O", 0.6219, 0.614, 0.4307], ["O", 0.1141, 0.3938, 0.6924], ["O", 0.8979, 0.9162, 0.7516], ["O", 0.2034, 0.9279, 0.7416], ["O", 0.9091, 0.4555, 0.4408], ["O", 0.9684, 0.5971, 0.6552], ["O", 0.2333, 0.3102, 0.904], ["O", 0.6705, 0.2276, 0.7704], ["Tm", 0.0443, 0.0216, 0.7747], ["Nb", 0.4982, 0.7393, 0.9054], ["O", 0.6153, 0.6094, 0.681], ["O", 0.8909, 0.4009, 0.7334], ["O", 0.8949, 0.199, 0.6382], ["Tm", 0.1555, 0.6378, 0.9128], ["O", 0.8736, 0.8731, 0.9862], ["Nb", 0.321, 0.5512, 0.8037], ["O", 0.8651, 0.1509, 0.7941], ["O", 0.7907, 0.7376, 0.7175], ["O", 0.9614, 0.9762, 0.455], ["O", 0.0196, 0.1905, 0.8696], ["O", 0.0991, 0.6152, 0.4307], ["O", 0.409, 0.4908, 0.8448], ["O", 0.4112, 0.1374, 0.8851], ["Nb", 0.4439, 0.2734, 0.4881], ["Nb", 0.3958, 0.1298, 0.8242], ["O", 0.5986, 0.0853, 0.8348], ["O", 0.2021, 0.4742, 0.615], ["Tm", 0.7539, 0.1558, 0.5259], ["O", 0.4562, 0.2702, 0.8003], ["O", 0.3554, 0.3045, 0.6352], ["O", 0.5066, 0.2054, 0.954], ["O", 0.357, 0.3425, 0.9825], ["Nb", 0.2706, 0.4231, 0.6709], ["O", 0.1534, 0.7971, 0.6653], ["Tm", 0.5945, 0.5672, 0.8132], ["O", 0.0995, 0.1971, 0.7489], ["O", 0.604, 0.6294, 0.8785], ["O", 0.9514, 0.691, 0.7794], ["O", 0.3301, 0.7222, 0.8997], ["O", 0.7, 0.0236, 0.9601], ["O", 0.4665, 0.108, 0.4671], ["O", 0.1725, 0.5635, 0.8435], ["O", 0.4954, 0.4182, 0.4586], ["Nb", 0.8013, 0.3431, 0.7864], ["O", 0.212, 0.5152, 0.9564], ["O", 0.6538, 0.8798, 0.676], ["O", 0.8767, 0.3655, 0.9836], ["O", 0.9129, 0.0646, 0.5611], ["O", 0.0491, 0.7298, 0.9557], ["Tm", 0.8177, 0.5672, 0.8829], ["O", 0.8579, 0.3166, 0.5426], ["Nb", 0.1229, 0.6397, 0.6374], ["Tm", 0.6149, 0.0836, 0.9078], ["O", 0.7999, 0.7543, 0.4548], ["O", 0.5454, 0.8968, 0.8962], ["O", 0.5652, 0.1238, 0.6486], ["O", 0.1285, 0.1278, 0.4283], ["O", 0.7894, 0.9135, 0.8218], ["O", 0.6904, 0.2165, 0.5924], ["O", 0.2355, 0.1726, 0.8223], ["O", 0.4489, 0.4896, 0.7657], ["Nb", 0.6015, 0.7508, 0.7087], ["O", 0.0993, 0.8773, 0.8196], ["O", 0.3715, 0.3441, 0.7109], ["O", 0.4723, 0.1548, 0.7324], ["O", 0.346, 0.2932, 0.5364], ["O", 0.9777, 0.3623, 0.8021], ["O", 0.3094, 0.0602, 0.6758], ["Nb", 0.33, 0.8301, 0.7691], ["O", 0.2003, 0.4199, 0.7801], ["O", 0.3774, 0.8798, 0.9874], ["O", 0.0194, 0.5109, 0.5153], ["O", 0.7479, 0.4075, 0.6378], ["O", 0.6739, 0.9414, 0.7527], ["O", 0.4157, 0.7064, 0.8064], ["Nb", 0.87, 0.8721, 0.4894], ["Tm", 0.1276, 0.3451, 0.8465], ["Nb", 0.0682, 0.7119, 0.8192], ["O", 0.9869, 0.6799, 0.8695], ["Nb", 0.7164, 0.0537, 0.795], ["O", 0.2878, 0.5488, 0.54], ["Tm", 0.6797, 0.4107, 0.5694], ["Nb", 0.1624, 0.9618, 0.6789], ["O", 0.5981, 0.3155, 0.6917], ["Nb", 0.9299, 0.2585, 0.9097], ["Nb", 0.9543, 0.0563, 0.6138]]}, "definitions": "The barrier for holes is the channel's valence edge less the insulator's, and that for electrons is the insulator's conduction edge less the channel's. By our own rule, the glass's valence edge passes over one filled level for every 20 anions, which in oxides usually puts it 0.2 to 0.7 eV under the highest, and with nitrogen can put it further. Its conduction edge passes over up to as many empty levels that are spread over fewer than ten atoms.", "notes_on_the_results": {"why_null": "Most of this design's stacks have no gap, so charge can cross their interfaces and pin the line-up. The mean barriers are left null, as are those of each stack with no gap."}, "run_times": ["r²SCAN and HSE06 on the channel's crystal in our DFT code (8 atoms): 26 s on 16 vCPUs (Intel Xeon).", "melt, quench and vibrations of the glass with PET-MAD, 6 runs (96 atoms): 932 to 2,801 s each on 4 vCPUs (AMD EPYC, Intel Xeon).", "r²SCAN relaxation of the glass in our DFT code, 6 runs (96 atoms): 214 to 690 s each on 16 vCPUs (AMD EPYC, Intel Xeon).", "levels of the glass in our DFT code, once with HSE06 and twice with dielectric-dependent PBE0, 6 runs (96 atoms): 228 to 681 s each on 16 vCPUs (AMD EPYC).", "melt and quench of the insulator on the channel with PET-MAD, 10 runs (213 atoms): 555 to 1,135 s each on 16 vCPUs (AMD EPYC, Intel Xeon).", "r²SCAN relaxation of the stack in our DFT code, 10 runs (213 atoms): 129 to 324 s each on 16 vCPUs (AMD EPYC, Intel Xeon)."]}